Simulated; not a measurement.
{"formula": "SrAl2S4", "space_group": "Fddd", "property": "point defect", "of": {"defect": "N on S's site", "site": ["S", "32h", 0.0097, 0.3459, 0.4992]}, "method": {"name": "HSE06 supercell at one k-point, with the atoms held where r²SCAN left them after a search in PBEsol, and corrected for its size", "program": "VASP 6.6.1, with our DFT code for the band gap and the permittivities, and pydefect 0.10.1 for the correction", "known_error": "Only two deep acceptors' levels were checked, which were 0.06 and 0.13 eV deeper than measured."}, "notes": ["Only the nearest neighbours are listed, so longer bonds may be left out.", "The remaining notes are on the crystal's structure and ground state.", "The gap in r²SCAN is typically 20 to 30% too narrow, by our tests."], "caution": "Some of these results are doubtful; see the notes after them.", "values": {"host_band_gap_eV": 4.81, "stable_charges": null, "transition_levels": [{"charges": "+2/0", "above_valence_band_eV": null, "below_conduction_band_eV": null}, {"charges": "0/-1", "above_valence_band_eV": 1.45, "below_conduction_band_eV": 3.36}]}, "structure": {"origin_choice": 2, "cell": {"a": 12.174, "b": 20.55, "c": 21.04}, "sites": [["Sr", "8a", 0.125, 0.125, 0.125], ["Sr", "8b", 0.125, 0.125, 0.625], ["Sr", "16g", 0.125, 0.125, 0.3736], ["Al", "32h", 0.084, 0.303, 0.2499], ["Al", "32h", 0.1219, 0.2627, 0.7504], ["S", "32h", 0.0007, 0, 0.9189], ["S", "32h", 0.0009, 0.2503, 0.6693], ["S", "32h", 0.0097, 0.3459, 0.4992], ["S", "32h", 0.014, 0.0747, 0.7507]], "relaxed_in": "r²SCAN", "starting_structure": "a calculated one from the Materials Project"}, "ground_state": {"method": "r²SCAN", "program": "our DFT code", "energy_above_hull_meV_per_atom": 0, "magnetic_order": "none"}, "notes_on_the_results": {"notes": ["Charges from +3 to −1 were calculated, in a supercell of 56 atoms whose images lie 11.9 Å apart. There, at one mean-value k-point, away from Γ, VASP relaxed 21 defect structures with PBEsol, and then, with r²SCAN, the best at each charge that the defect held. A relaxation stops, often at its first step in the second functional, once it is predicted to gain under 4 meV more in the first or 8 meV in the second, and that gain is counted. One that runs out of steps may have up to 50 meV left. The size correction (after Kumagai and Oba) uses a static permittivity of 7.4 to 8.2 by axis. Of three sites it is on the one that is lowest at a charge of −1, by 0.08 and 0.39 eV in PBEsol. Its other charges were started only there, and on another site its levels may differ. Of the four sites that S has, only three were calculated.", "VASP then ran HSE06 on four of the defect's structures and on the perfect cell, with the atoms held. Those are the states that were stable in r²SCAN or might become so, and the hybrid hasn't tested any other charge. The valence-band top is the perfect cell's highest level, moved by r²SCAN's step from its k-point to the true top, and the gap of 4.8 eV is HSE06's by our DFT code.", "The study in r²SCAN has these doubts. The closed shell at a charge of +1 came out unstable beside a stable open one, from whose structure it wasn't started. So a lower form or spin of it may have been missed, and its energy and levels aren't settled. The hybrid ran only on its structures, so a level beside a charge of +1 isn't settled here either.", "As the Fermi level rises through the gap, the defect's charge seems to go from +2 to 0, then −1. (+2/0) isn't settled, and came out 0.80 eV above the valence-band top and 4.01 eV below the conduction-band bottom. It takes more than one electron at once (negative U), and there the charge +1 lies 0.11 eV higher. (0/−1) lies 1.45 eV above the valence-band top and 3.36 eV below the conduction-band bottom.", "Counting from the valence-band top, the study from r²SCAN's energies, in the same gap, has (+2/0) at 0.70 eV; (0/−1) at 1.46 eV. Not all of that study's levels are settled.", "At a charge of −1, it has 2 Al at 1.80 Å and 2 Sr at 2.73 to 2.76 Å, where S had 2 Al at 2.24 to 2.27 Å and 2 Sr at 3.14 Å. At a charge of 0, with one unpaired electron and 86% of the atoms' spin on one N, it has 2 Al at 1.86 Å and 1 Sr at 2.82 Å, where S had 2 Al at 2.24 to 2.27 Å and 2 Sr at 3.14 Å (of which 1 Sr is now 3.93 Å away), and lies 0.7 Å off the site. At a charge of +2, with one unpaired electron and 94% of the atoms' spin on one N and one S, it has 1 S at 1.70 Å and 2 Al at 1.92 Å, where S had 2 Al at 2.24 to 2.27 Å and 2 Sr at 3.14 Å (of which 2 Sr are now 4.10 Å away), and lies 1.1 Å off the site, and one Al atom has moved 1.2 Å towards the defect's site.", "HSE06 often makes so wide a gap too narrow, by a few tenths of an eV or, in the widest, by over 2 eV, so levels may lie further from one edge or both than is given, and one just inside the true gap may be missed."]}, "run_times": {"this_property": ["Our DFT code, r²SCAN single point (56 atoms, 2×2×2 k-mesh): 31 s on 4 vCPUs (AMD EPYC).", "Our DFT code, HSE06 single point with band energies (56 atoms, 4 k-points, bands at 1 k-point): 3.6 min on 32 vCPUs (AMD EPYC).", "Our DFT code, r²SCAN single point with band energies (56 atoms, 3×3×3 k-mesh, bands at 4 k-points): 23 s on 16 vCPUs (AMD EPYC).", "Our DFT code, r²SCAN DFPT Γ-point phonons, permittivity and Born charges with their ground state (56 atoms, 2×2×2 k-mesh, further k-points of its own for the field's response): 3.5 min on 16 vCPUs (AMD EPYC).", "pydefect, finite-size charge corrections, 26 runs: 2 to 3 s each on 4 vCPUs, summing to 56 s.", "Its runs, timed or not, include those on the perfect crystal, and the semilocal search for the defect's structures."]}}